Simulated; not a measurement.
{"formula": "TlMnRhSe3", "space_group": "Cmcm", "property": "Bader charges", "method": {"name": "r²SCAN, with Bader's analysis of the density", "program": "our DFT code", "known_error": "In our tests on over 100 crystals, our DFT code's and VASP's mean charges of an element differed by 0.01 e in the median, and by about 0.3 e at most, in perchlorates, where our DFT code's match a calculation with all the electrons."}, "notes": ["A Bader charge is not an oxidation state: in a salt it's usually smaller, and in an alloy it also counts how the atoms share the space.", "Our own script averages the atoms' charges, and gives any maximum of the density on a bond between two like atoms of a non-metal or metalloid to those atoms.", "The values leave out spin–orbit coupling.", "The remaining notes are on the crystal's structure and ground state.", "r²SCAN can choose the wrong magnetic order, or give one to a crystal that really has none."], "caution": "The crystal's structure or ground state is in some doubt; see the notes after the results.", "structure": {"cell": {"a": 3.851, "b": 14.52, "c": 9.814}, "sites": [["Tl", "4c", 0, 0.2434, 0.25], ["Mn", "4c", 0, 0.5351, 0.25], ["Rh", "4a", 0, 0, 0], ["Se", "4c", 0, 0.9319, 0.25], ["Se", "8f", 0, 0.3845, 0.5314]], "relaxed_in": "r²SCAN", "starting_structure": "a calculated one from the Open Quantum Materials Database"}, "values": {"mean_charges_e": {"Tl": 0.57, "Mn": 1.06, "Rh": 0.3, "Se": -0.64}, "mean_basin_volumes_Å3": {"Tl": 29.4, "Mn": 12.1, "Rh": 16.2, "Se": 26.5}}, "ground_state": {"method": "r²SCAN", "program": "our DFT code", "energy_above_hull_meV_per_atom": 77, "magnetic_order": "antiferromagnetic"}, "notes_on_the_results": {"notes": ["The remaining notes are on the crystal's structure and ground state.", "In its magnetic order, a distortion shifts atoms by up to 0.01 Å, which is averaged out in the structure that is given.", "The ground state's band edges weren't searched for again with spin–orbit coupling, so its gap with that may be too wide.", "Calculated moments can open a gap as narrow as this crystal's in one that is really a metal, as r²SCAN's do in TaSe₂, though a real gap may also be wider."]}, "run_times": {"this_property": ["Our DFT code, r²SCAN single point with Bader charges (24 atoms, 168 k-points, spin-polarised): 2.0 min on 16 vCPUs (Intel Xeon)."]}}